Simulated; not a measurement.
{"formula": "La10US16", "space_group": "P-4", "property": "magnetic ground state among collinear orders", "method": {"name": "r²SCAN", "program": "dft", "known_error": "On compounds of Ce, Yb and the actinides in our tests, it told rightly whether a magnet has a net moment or is an antiferromagnet in 29 of 41, and gave moments to 30 of 43 that have no magnetic order. Its competing phases and elements may have used any of our builds. Put on one zero, their energies agreed within 0.13 meV per atom in nine of ten, but about one magnetic run in fifty ended in another state."}, "notes": ["The moments are spins alone, and a site's is that within a sphere whose radius is about 0.4 of its atom's shortest bond.", "The values with spin–orbit coupling rest on a further run, with no atom moved and the spins started along c. All the others leave it out. A small change in an actinide's spin doesn't show that the coupling matters little.", "The polarisation is averaged over about 0.1 eV.", "A partly filled 5f shell has several states in r²SCAN, and a calculation can end in one that is up to 0.1 eV per atom above the lowest, with another gap and another ranking of the magnetic orders. In our tests, r²SCAN's volumes for metals with moments on uranium ran from 4% too small to 7% too large.", "The moments on uranium are the spins alone, without the orbital moment, which opposes the spin and is usually as large or larger. The real moments on uranium, and their order, may be quite different, and in many such metals they vanish.", "r²SCAN can give a metal moments that are too large, or that the real one lacks, and can choose the wrong order."], "caution": "Some of these results are doubtful; see the notes after them.", "structure": {"cell": {"a": 8.758, "c": 8.722}, "sites": [["La", "2g", 0, 0.5, 0.2415], ["La", "4h", 0.1362, 0.2562, 0.6183], ["La", "4h", 0.2577, 0.6223, 0.8547], ["U", "1a", 0, 0, 0], ["S", "4h", 0.0628, 0.3179, 0.9422], ["S", "4h", 0.0728, 0.1745, 0.2975], ["S", "4h", 0.1679, 0.5777, 0.54], ["S", "4h", 0.3156, 0.5793, 0.1794]], "relaxed_in": "r²SCAN", "starting_structure": "a calculated one from the Materials Project"}, "values": {"magnetic_order": "ferromagnetic", "kind_of_order_is_decided_in_this_method": false, "net_moment_μB_per_formula_unit": 3.29, "magnetisation_T": 0.057, "site_moments_μB": {"U": 2.64}, "spin_polarisation_at_fermi_level_percent": 21, "with_spin_orbit": {"sizes_of_spin_moments_μB": {"U": 2.49}, "net_spin_moment_μB_per_formula_unit": 3.02}, "without_it_on_the_same_k_points": {"sizes_of_spin_moments_μB": {"U": 2.63}, "net_spin_moment_μB_per_formula_unit": 3.16}, "list_of_orders_from_another_structure_or_filling": [{"order": "parallel spins", "energy_meV_per_magnetic_atom": 0}, {"order": "spins opposed in all of the U–U pairs at 8.72 Å and none at 8.76 Å", "energy_meV_per_magnetic_atom": 2.2}, {"order": "spins opposed in all of the U–U pairs at 8.72 Å and all at 8.76 Å", "energy_meV_per_magnetic_atom": 3.0}, {"order": "spins opposed in none of the U–U pairs at 8.72 Å and half at 8.76 Å", "energy_meV_per_magnetic_atom": 3.2}]}, "ground_state": {"method": "r²SCAN", "program": "dft", "energy_above_hull_meV_per_atom": 24}, "notes_on_the_results": {"notes": ["By their coarse meshes of k-points, the list's energies can be several meV off.", "The runs in the list of orders had another structure, spin state or filling of the orbitals than the ground state, so their energies don't measure the coupling of its spins.", "The magnetic order is undecided, since the lowest states are too close to rank with confidence. One of them has opposed spins and no net moment, and the values are for another.", "This is the lowest state found from 14 collinear starts. The list's distances and energies, per U, are from rougher runs with fewer k-points, on one structure close to the final one. With the two compared states relaxed and with the full k-points, the best other state lies 0.8 meV per U higher.", "Parallel spins gain 165 meV per U on leaving the crystal's symmetry, under which the electrons share a degenerate level's orbitals equally. That comes from filling some of those orbitals rather than others, together with the distortion, and mostly from the filling if the atoms hardly move.", "Spin–orbit coupling, which the search of orders leaves out, splits an f shell's levels by itself, so the real crystal may gain nothing by distorting.", "A distortion to a lower symmetry shifts atoms by up to 0.03 Å, which is averaged out in the structure that is given. Before that averaging, U has 8 S (4 at 2.88, 2 at 3.05 and 2 at 3.10 Å).", "The ground state's Fermi level lies about 0.3 eV above a gap of about 0.4 eV, with 1 electron between them for every 27 atoms. DFT can miss strong correlation in the 5f bands of uranium, so the real states at the Fermi level may be quite different."]}}